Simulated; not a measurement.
{"formula": "SbO2F", "space_group": "Cc", "property": "Bader charges", "method": {"name": "r²SCAN, with Bader's analysis of the density", "program": "our DFT code", "known_error": "In our tests on over 100 crystals, our DFT code's and VASP's mean charges of an element differed by 0.01 e in the median, and by about 0.3 e at most, in perchlorates, where our DFT code's match a calculation with all the electrons."}, "notes": ["A Bader charge is not an oxidation state: in a salt it's usually smaller, and in an alloy it also counts how the atoms share the space.", "Our own script averages the atoms' charges, and gives any maximum of the density on a bond between two like atoms of a non-metal or metalloid to those atoms.", "The values leave out spin–orbit coupling.", "The remaining notes are on the crystal's structure and ground state.", "The gap in r²SCAN is typically 20 to 30% too narrow, by our tests."], "caution": "The crystal's structure or ground state is in some doubt; see the notes after the results.", "structure": {"cell": {"a": 8.618, "b": 5.17, "c": 5.468, "beta": 124.58}, "sites": [["Sb", "4a", 0, 0.2185, 0], ["O", "4a", 0.0665, 0.0781, 0.7489], ["O", "4a", 0.2403, 0.3804, 0.2622], ["F", "4a", 0.4315, 0.0559, 0.7495]], "relaxed_in": "r²SCAN", "starting_structure": "a calculated one from the Materials Project"}, "values": {"mean_charges_e": {"Sb": 3.19, "O": -1.22, "F": -0.74}, "mean_basin_volumes_Å3": {"Sb": 8.9, "O": 14.2, "F": 12.7}}, "ground_state": {"method": "r²SCAN", "program": "our DFT code", "energy_above_hull_meV_per_atom": 24, "magnetic_order": "none"}, "notes_on_the_results": {"notes": ["The remaining notes are on the crystal's structure and ground state.", "The crystal lies 24 meV per atom above another structure of this formula, one from our own calculations in space group P2_1/c, whose strongest bonds, judged by their lengths, form layers."]}, "run_times": {"this_property": ["Our DFT code, r²SCAN single point with Bader charges (8 atoms, 392 k-points): 23 s on 4 vCPUs (AMD EPYC)."]}}